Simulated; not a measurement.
{"title": "H(g) + NH₂* → NH* + H₂(g), at a surface Si atom on otherwise H-covered 3C-SiC(001)-2×1", "sort": "abstraction by a radical", "process": "epitaxy on 3C-SiC from the vapour, or its doping, pretreatment or contamination", "equation": "H(g) + NH₂* → NH* + H₂(g)", "surface": "H-covered 3C-SiC(001)-2×1: rows of dimers, eight to a cell, on the face that ends in Si. Each dangling bond bears H, except at the reacting site. The site is the two atoms of one dimer (Si and Si), of which the first bears NH₂ and the second H. The step takes place at the first of those two atoms. In the equation, * marks a group on the surface.", "molecules": ["atomic hydrogen"], "series": [{"series": "abstraction by a radical, as the reaction changes (crystal: 3C-SiC; face: (001)-2×1; cover of the other sites: H; other atom's group: H; at a surface Si atom)", "what_changes": "the reaction", "here": "H(g) + NH₂* → NH* + H₂(g)"}, {"series": "abstraction by a radical, as the crystal changes (reaction: H(g) + NH₂* → NH* + H₂(g); face: (001)-2×1; cover of the other sites: H; other atom's group: H)", "what_changes": "the crystal", "here": "3C-SiC, at a surface Si atom"}], "method": {"slab": "The slab has 7 atomic layers, and was built at the bulk's r²SCAN+rVV10 lattice constants. Its lowest two layers are held, as is the underside's ending of H on dimers. The top's reconstruction and cover were chosen, and weren't tested against others. For this record DFT relaxed all but the 48 held atoms of the slab's 146 (Si₆₄C₄₈H₃₃N), in a periodic cell of 12.31 by 12.31 Å at 90° (1.52 nm²) that is 22.5 Å high.", "dft": "Plane-wave PAW DFT in our DFT code, with a cutoff of 510 eV (around which the plane waves fade out), a 2×2 mesh of k-points shifted from Γ by 0.5 and 0.5 of a step, Gaussian smearing of 0.02 eV and a dipole correction. Each gas is one molecule in a box, at the same cutoff. Structures were converged on r²SCAN+rVV10's own forces, to 0.03 eV/Å unless a doubt says otherwise, by our optimiser, in which a learned potential only chooses the next point. Each energy is then a single point with a search for lower electronic states, magnetic ones included. The values in HSE06-D3(BJ), rev-vdW-DF2 and RPBE are such single points on r²SCAN+rVV10's structures, and not those methods' own minima or saddles. RPBE has no dispersion term, so can put a state that dispersion binds, as it does a large adsorbed molecule, far too high.", "search": "Paths were searched with the potential PET-MAD (PET-MAD-S 1.6, learned from r²SCAN without spin), with D3(BJ) added. From 2 choices of reacting atoms it relaxed 104 poses with the bonds half made, tried to climb from 10 of them to saddles, and drove the bonds from 10 other starts, and found 9 paths, repeats included. One of the lowest paths was then tried in DFT. Each saddle has a negative curvature in DFT, and was followed down on both sides. A lower path, or another reaction altogether, may exist. Any barrier between the gas and the path's start wasn't searched for in DFT.", "zero_point_terms": "They are harmonic, from the vibrations of 5 atoms at and around the reacting bonds, with all the others held. Each is for r²SCAN+rVV10's own states, and needn't suit a method whose value is between others.", "warnings": "The optimiser's points go through the program's interface for dynamics, which can warn of a trajectory's energy whenever the search jumps to an unrelated structure. A real change of electronic state at a given structure shows against its single point, and is then listed as a doubt."}, "known_errors": ["This sort of step missed our check against measurements. Against 3 measured activation energies for an H atom to take hydrogen from silicon or diamond, with zero-point terms added and the lowest of our mechanisms for each, r²SCAN+rVV10 was off by 0.15 eV on average (131% of their mean size), and too low in each. Most of that error is diamond's, as silicon has almost no barrier.", "In 94 random steps of this kind, a second search with two to four times the tries found a path more than 0.1 eV lower, or one with no barrier, in 6, where barriers averaged 1.0 eV. Six slower ones hadn't ended, and neither search can find a mechanism that wasn't among its routes.", "On our structures, mostly of non-metals, VASP's single points repeated 133 of r²SCAN+rVV10's barriers to 0.008 eV on average (1% of their mean size), and 159 reaction energies to 0.012 eV (1%). A finer k-mesh moved such values by under 0.01 eV on average (under 1%), and by 0.17 eV at most.", "Energies are electronic ones, extrapolated to no smearing, with no zero-point, thermal or entropy terms and no spin–orbit coupling. They hold for this slab and coverage, and the slab's size wasn't varied for this case."], "doubts": ["Some of these results are doubtful; see the notes after them."], "reacting_bonds": {"site_and_mechanism": "the radical bonds to the H atom", "bonds_to_form": ["H147–H146"], "bonds_to_break": ["N144–H146"]}, "outcome": "One saddle was found on the path.", "values": [{"quantity": "barrier", "definition": "The energy of the saddle less that of the adsorbed complex. The path itself starts 0.07 eV above the latter, and no barrier between those two was calculated.", "eV": {"r²SCAN+rVV10": 1.09, "HSE06-D3(BJ)": 1.2, "rev-vdW-DF2": 0.98, "RPBE": 0.92}, "agreement": "The slab's 3 methods with dispersion span 0.22 eV, or 20% of r²SCAN+rVV10's value.", "zero_point_term_to_add_eV": {"r²SCAN+rVV10": -0.23}}, {"quantity": "saddle's energy from the gas", "definition": "The energy of the saddle less that of the reactants apart. It's negative where the saddle lies below the gas's level.", "eV": {"r²SCAN+rVV10": 0.26, "HSE06-D3(BJ)": 0.48, "rev-vdW-DF2": 0.11, "RPBE": 0.28}, "agreement": "The slab's 3 methods with dispersion agree on the sign, and span 0.37 eV, or 142% of r²SCAN+rVV10's value. RPBE, without dispersion, has the same sign as r²SCAN+rVV10.", "zero_point_term_to_add_eV": {"r²SCAN+rVV10": -0.04}}, {"quantity": "reverse barrier", "definition": "The energy of the saddle less that of the path's end.", "eV": {"r²SCAN+rVV10": 0.51, "HSE06-D3(BJ)": 0.47, "rev-vdW-DF2": 0.53, "RPBE": 0.62}, "agreement": "The slab's 3 methods with dispersion span 0.06 eV, or 12% of r²SCAN+rVV10's value.", "zero_point_term_to_add_eV": {"r²SCAN+rVV10": -0.04}}, {"quantity": "adsorption energy, with the surface already a radical", "definition": "The energy of the adsorbed complex less that of the reactants apart. In that state the surface already has unpaired spins, so the gas isn't merely adsorbed. Only places near the reacting sites were searched.", "eV": {"r²SCAN+rVV10": -0.83, "HSE06-D3(BJ)": -0.72, "rev-vdW-DF2": -0.87, "RPBE": -0.64}, "agreement": "The slab's 3 methods with dispersion agree on the sign, and span 0.15 eV, or 18% of r²SCAN+rVV10's value. RPBE, without dispersion, has the same sign as r²SCAN+rVV10.", "zero_point_term_to_add_eV": {"r²SCAN+rVV10": 0.19}}, {"quantity": "reaction energy", "definition": "The energy of the products apart less that of the reactants apart. It's negative where the step releases energy. The surface after was relaxed from this path's end, and may not be in its lowest form.", "eV": {"r²SCAN+rVV10": -0.19, "HSE06-D3(BJ)": 0.09, "rev-vdW-DF2": -0.35, "RPBE": -0.35}, "agreement": "The slab's 3 methods with dispersion disagree on the sign, and span 0.44 eV, or 232% of r²SCAN+rVV10's value. RPBE, without dispersion, has the same sign as r²SCAN+rVV10.", "zero_point_term_to_add_eV": {"r²SCAN+rVV10": -0.06}}, {"quantity": "reaction energy before anything leaves", "definition": "The energy of the path's end less that of the reactants apart.", "eV": {"r²SCAN+rVV10": -0.25, "HSE06-D3(BJ)": 0.01, "rev-vdW-DF2": -0.42, "RPBE": -0.34}, "agreement": "The slab's 3 methods with dispersion lie on both sides of zero, and span 0.43 eV, or 172% of r²SCAN+rVV10's value. RPBE, without dispersion, has the same sign as r²SCAN+rVV10.", "zero_point_term_to_add_eV": {"r²SCAN+rVV10": 0.0}}, {"quantity": "desorption energy of what leaves", "definition": "The energy of the products apart less that of the path's end. It includes the surface's relaxation afterwards, and no barrier to it was searched for.", "eV": {"r²SCAN+rVV10": 0.06, "HSE06-D3(BJ)": 0.08, "rev-vdW-DF2": 0.06, "RPBE": -0.01}, "agreement": "The slab's 3 methods with dispersion agree on the sign, and span 0.02 eV.", "zero_point_term_to_add_eV": {"r²SCAN+rVV10": -0.07}}], "rate_constants": {"about": "log₁₀ of rates in s⁻¹ over one saddle at one site, by harmonic transition-state theory. Each takes its method's energies, and r²SCAN+rVV10's quantum vibrations of the atoms that the zero-point terms cover, with those under 50 cm⁻¹ raised to that. The spread is that of the methods with dispersion. It isn't the whole error, since tunnelling, other paths, anharmonic motion and the other atoms' entropy are left out. None is given where a barrier is too low for the theory, or from a molecule that the method binds by under 3kT. They haven't been checked against measurements, and aren't rates of growth or etching.", "tables": [{"of": "From the gas over the saddle. It's for a free site and an ideal gas at 1 Torr, and holds while adsorbed molecules mostly desorb again. None is given where they would mostly fill the site.", "rates": [{"celsius": 1100, "log10_per_second": {"r²SCAN+rVV10": 4.2, "HSE06-D3(BJ)": 3.4, "rev-vdW-DF2": 4.7, "RPBE": 4.1}, "spread_in_decades": 1.3}, {"celsius": 1350, "log10_per_second": {"r²SCAN+rVV10": 4.3, "HSE06-D3(BJ)": 3.6, "rev-vdW-DF2": 4.8, "RPBE": 4.2}, "spread_in_decades": 1.2}, {"celsius": 1600, "log10_per_second": {"r²SCAN+rVV10": 4.4, "HSE06-D3(BJ)": 3.8, "rev-vdW-DF2": 4.8, "RPBE": 4.4}, "spread_in_decades": 1.0}]}, {"of": "From the adsorbed complex over the saddle. The molecule can desorb instead, so this doesn't rank gases by how readily they react.", "rates": [{"celsius": 1100, "log10_per_second": {"r²SCAN+rVV10": 10.9, "HSE06-D3(BJ)": 10.5, "rev-vdW-DF2": 11.3, "RPBE": 11.5}, "spread_in_decades": 0.8}, {"celsius": 1350, "log10_per_second": {"r²SCAN+rVV10": 11.4, "HSE06-D3(BJ)": 11.1, "rev-vdW-DF2": 11.8, "RPBE": 11.9}, "spread_in_decades": 0.7}, {"celsius": 1600, "log10_per_second": {"r²SCAN+rVV10": 11.8, "HSE06-D3(BJ)": 11.5, "rev-vdW-DF2": 12.1, "RPBE": null}, "spread_in_decades": 0.6}]}]}, "states": {"about": "All of these are r²SCAN+rVV10's, unless a key names another method. An atom's number is its place in the cell, and a bonded neighbour is any atom within about 1.3 times the sum of the covalent radii, which at a saddle can be a mere contact. Energies count from the surface before the step, with any arriving gas far away. An imaginary wavenumber is from DFT's curvature along a direction that the optimiser's model gave, so its size is a lower limit. Stiff vibrations are the harmonic ones above 1300 cm⁻¹, of the atoms around the reacting bonds alone. Bader's charges are left out where their basins were doubtful, and on a slab with covalent bonds between like atoms, where their signs can mislead. Löwdin's are on another scale, and are too positive by the electrons that their orbitals miss, as their mean shows. Atoms' moments are Hirshfeld's. A slab's gap and edges are those of the whole thin slab at its k-points, surface states and underside included, so they aren't the material's own. Those points omit Γ, so they can overstate even the slab's gap, and serve only to compare states. Where a molecule has no bound empty level, its LUMO is a state of its box. The dipole is the whole cell's, and is positive where its positive end is on top.", "in_order": [{"state": "the surface before the step", "is": "a minimum", "lengths_Å": {"N144–H146": 1.01}, "stiff_vibrations_per_cm": [1563, 3564, 3659], "bonded_neighbours_Å": {"N144": "H146 1.01, H145 1.01, Si11 1.71", "H146": "N144 1.01"}, "loewdin_charges_e": {"N144": -0.86, "H146": 0.33, "mean of all atoms": 0.04}, "gap_eV": {"r²SCAN+rVV10": 2.49, "HSE06-D3(BJ)": 3.04}, "band_edges_from_the_vacuum_eV": {"r²SCAN+rVV10": {"highest_filled": -5.29, "lowest_empty": -2.8}, "HSE06-D3(BJ)": {"highest_filled": -5.62, "lowest_empty": -2.59}}, "dipole_e_Å": 0.3}, {"state": "the arriving gas", "is": "an atom of H", "bonded_neighbours_Å": {"H147": "none"}, "loewdin_charges_e": {"H147": 0.0, "mean of all atoms": 0.0}, "moments_muB": {"molecule": 1.0, "H147": 1.0}}, {"state": "the adsorbed complex", "is": "a minimum off the path, the lowest that was found with the gas whole, which may lie at another site", "energy_eV": -0.83, "lengths_Å": {"H147–Si12": 1.8, "H147–Si11": 1.82}, "stiff_vibrations_per_cm": [1567, 3563, 3662], "bonded_neighbours_Å": {"Si11": "N144 1.70, H147 1.82, C23 1.88, C27 1.90, Si12 2.43", "Si12": "H143 1.48, H147 1.80, C24 1.87, C28 1.91, Si11 2.43", "H147": "Si12 1.80, Si11 1.82"}, "loewdin_charges_e": {"Si11": 1.04, "Si12": 0.74, "H147": -0.12, "mean of all atoms": 0.04}, "moments_muB": {"cell": 1.0, "Si12": 0.18, "Si11": 0.17, "H147": 0.17}, "gap_eV": {"r²SCAN+rVV10": 1.11, "HSE06-D3(BJ)": 1.58}, "dipole_e_Å": 0.25, "other_bonds_since_the_reactants": "Si11–H147 and Si12–H147 formed"}, {"state": "the path's start", "is": "a minimum", "energy_eV": -0.76, "lengths_Å": {"H147–H146": 2.55, "N144–H146": 1.01}, "other_bonds_since_the_reactants": "Si7–H147 and Si8–H147 formed"}, {"state": "the saddle", "is": "a saddle", "energy_eV": 0.26, "lengths_Å": {"H147–H146": 0.91, "N144–H146": 1.29}, "angles_deg": {"N144–H146–H147": 165}, "imaginary_wavenumber_per_cm": 1336, "stiff_vibrations_per_cm": [1822, 3479], "bonded_neighbours_Å": {"N144": "H145 1.02, H146 1.29, Si11 1.75", "H146": "H147 0.91, N144 1.29", "H147": "H146 0.91"}, "loewdin_charges_e": {"N144": -0.7, "H146": 0.14, "H147": -0.01, "mean of all atoms": 0.04}, "moments_muB": {"cell": 1.0, "N144": 0.44, "H147": 0.33}, "gap_eV": {"r²SCAN+rVV10": 1.25, "HSE06-D3(BJ)": 1.92}, "dipole_e_Å": 0.1}, {"state": "the path's end", "is": "a minimum", "energy_eV": -0.25, "lengths_Å": {"H147–H146": 0.75, "N144–H146": 2.67}, "stiff_vibrations_per_cm": [3497, 4362], "bonded_neighbours_Å": {"N144": "H145 1.02, Si11 1.69", "H146": "H147 0.75", "H147": "H146 0.75"}, "loewdin_charges_e": {"N144": -0.69, "H146": 0.04, "H147": 0.03, "mean of all atoms": 0.04}, "moments_muB": {"cell": 1.0, "N144": 0.61, "Si12": 0.11}, "gap_eV": {"r²SCAN+rVV10": 1.3, "HSE06-D3(BJ)": 1.94}, "dipole_e_Å": 0.03}, {"state": "the surface after the step", "is": "a minimum", "stiff_vibrations_per_cm": [3500], "bonded_neighbours_Å": {"N144": "H145 1.02, Si11 1.69"}, "loewdin_charges_e": {"N144": -0.69, "mean of all atoms": 0.04}, "moments_muB": {"cell": 1.0, "N144": 0.61, "Si12": 0.11}, "gap_eV": {"r²SCAN+rVV10": 1.34, "HSE06-D3(BJ)": 1.99}, "band_edges_from_the_vacuum_eV": {"r²SCAN+rVV10": {"highest_filled": -5.6, "lowest_empty": -4.26}, "HSE06-D3(BJ)": {"highest_filled": -5.91, "lowest_empty": -3.92}}, "dipole_e_Å": 0.04}, {"state": "the leaving gas", "is": "a molecule of H₂", "lengths_Å": {"H147–H146": 0.74}, "stiff_vibrations_per_cm": [4429], "bonded_neighbours_Å": {"H146": "H147 0.74", "H147": "H146 0.74"}, "loewdin_charges_e": {"H146": 0.04, "H147": 0.04, "mean of all atoms": 0.04}, "homo_lumo_gap_eV": {"r²SCAN+rVV10": 10.91, "HSE06-D3(BJ)": 11.48}}]}, "structures": {"about": "Positions in Å of the reacting groups and the atoms that hold them, with the vacuum along +z. The slab is periodic in its plane, so two bonded atoms may be printed a cell apart. The minima and saddles are r²SCAN+rVV10's.", "the path's start": "Si7 6.48 3.09 13.81; Si8 8.92 3.11 13.82; Si11 6.55 6.16 13.83; N144 5.99 6.32 15.44; H145 5.03 6.48 15.68; H146 6.47 5.81 16.16; H147 7.77 4.12 14.76", "the saddle": "Si7 6.51 3.07 13.80; Si8 8.89 3.08 13.80; Si11 6.52 6.15 13.81; N144 5.78 6.23 15.39; H145 5.36 5.36 15.70; H146 6.68 6.36 16.31; H147 7.36 6.22 16.90", "the path's end": "Si7 6.50 3.08 13.80; Si8 8.88 3.08 13.81; Si11 6.47 6.16 13.79; N144 5.96 6.34 15.39; H145 5.87 5.50 15.96; H146 7.55 7.72 17.03; H147 8.11 7.95 17.46"}, "notes_on_the_results": {"doubts": ["In the adsorbed complex the surface's own atoms have moments of 0.8 μB in all, where they had almost none. So an electron has already passed, or a bond has opened, and any value that counts from that state isn't from the unreacted gas.", "In the adsorbed complex, from which the barrier counts, the gas is bonded to Si11 and Si12 and not to the reacting site. It binds there by 0.83 eV in r²SCAN+rVV10, so much of that value may be its release, and not the reaction's own barrier."]}, "run_times": ["relaxations with the learned potential PET-MAD and D3(BJ) (146 atoms): 47 s on 8 vCPUs (AMD EPYC).", "search for the step's paths with the learned potential PET-MAD and D3(BJ) (147 atoms): 1,439 s on 16 vCPUs (Intel Xeon).", "r²SCAN+rVV10 relaxation in our DFT code, with the learned potential PET-MAD choosing the steps, 3 runs (145 to 147 atoms): 79 to 332 s each on 16 vCPUs (AMD EPYC, Intel Xeon).", "r²SCAN+rVV10 single point in our DFT code, with a search for lower electronic states, 6 runs (145 to 147 atoms): 181 to 381 s each on 16 vCPUs (AMD EPYC, Intel Xeon, Intel Xeon Platinum 8488C).", "r²SCAN+rVV10 relaxation of a molecule in our DFT code, with the learned potential PET-MAD choosing the steps, 2 runs (1 to 2 atoms): 18 to 35 s each on 8 vCPUs (AMD EPYC).", "r²SCAN+rVV10 single point of a molecule in our DFT code, with a search for lower electronic states, 2 runs (1 to 2 atoms): 28 to 34 s each on 8 vCPUs (AMD EPYC, AMD EPYC 9755).", "r²SCAN+rVV10 search for saddles and their ends in our DFT code, with the learned potential PET-MAD choosing the steps (147 atoms): 1,403 s on 16 vCPUs (AMD EPYC).", "rev-vdW-DF2 single point of a molecule in our DFT code, with a search for lower electronic states, 2 runs (1 to 2 atoms): 10 to 14 s each on 8 vCPUs (AMD EPYC, Intel Xeon).", "RPBE single point of a molecule in our DFT code, with a search for lower electronic states, 2 runs (1 to 2 atoms): 7 s each on 8 vCPUs (AMD EPYC, Intel Xeon).", "HSE06-D3(BJ) single point of a molecule in our DFT code, with a search for lower electronic states, 2 runs (1 to 2 atoms): 8 to 11 s each on 8 vCPUs (AMD EPYC, Intel Xeon).", "rev-vdW-DF2 single point in our DFT code, with a search for lower electronic states (146 atoms): 78 s on 16 vCPUs (AMD EPYC).", "RPBE single point in our DFT code, with a search for lower electronic states (146 atoms): 127 s on 16 vCPUs (Intel Xeon).", "HSE06-D3(BJ) single point in our DFT code, with a search for lower electronic states (146 atoms): 21 s on one H100.", "rev-vdW-DF2 single points on 4 structures in our DFT code, with a search for lower electronic states (147 atoms): 448 s on 16 vCPUs (AMD EPYC).", "RPBE single points on 4 structures in our DFT code, with a search for lower electronic states (147 atoms): 457 s on 16 vCPUs (AMD EPYC).", "HSE06-D3(BJ) single points on 4 structures in our DFT code, with a search for lower electronic states (147 atoms): 70 s on one H100.", "r²SCAN+rVV10 force constants by finite differences in our DFT code, 5 runs (145 to 147 atoms): 248 to 2,392 s each on 16 vCPUs (AMD EPYC, AMD EPYC 9755, Intel Xeon).", "r²SCAN+rVV10 force constants by finite differences in our DFT code, 2 runs (1 to 2 atoms): 24 to 42 s each on 8 vCPUs (AMD EPYC, AMD EPYC 9755)."]}